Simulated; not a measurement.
{"formula": "Ho4Te3S4", "space_group": "C2/m", "property": "Bader charges", "method": {"name": "r²SCAN+rVV10, with Bader's analysis of the density", "program": "our DFT code", "known_error": "In our tests on ten compounds of lanthanides with 4f in the core, our DFT code's charge on the lanthanide was 0.03 to 0.08 e higher than VASP's, and no other element's differed by more."}, "notes": ["Sites are numbered by element in the order of the structure's list, and are given only where an element's atoms differ by 0.05 e or more.", "A Bader charge is not an oxidation state: in a salt it's usually smaller, and in an alloy it also counts how the atoms share the space.", "Our own script averages the atoms' charges, and gives any maximum of the density on a bond between two like atoms of a non-metal or metalloid to those atoms.", "The values leave out spin–orbit coupling.", "The remaining notes are on the crystal's structure and ground state.", "Ho is calculated as trivalent, with its 4f electrons held in the core, so their moment and levels are left out. Its PAW file is pslibrary's, regenerated with an added f projector that was set by agreement with VASP.", "The gap in r²SCAN+rVV10 is typically 20 to 30% too narrow, by our tests.", "The ground state's values with spin–orbit coupling are our DFT code's without it, plus the changes that VASP finds in r²SCAN, since our DFT code can't add it with our PAW files that hold 4f electrons in the core."], "structure": {"cell": {"a": 6.662, "b": 13.713, "c": 6.65, "beta": 103.32}, "sites": [["Ho", "8j", 0.2392, 0.3392, 0.7439], ["Te", "2a", 0, 0, 0], ["Te", "4i", 0.3668, 0, 0.6353], ["S", "4g", 0, 0.2827, 0], ["S", "4h", 0, 0.2111, 0.5]], "relaxed_in": "r²SCAN+rVV10", "starting_structure": "a calculated one, made by putting other elements into a structure from the Materials Project or the Crystallography Open Database and relaxing it with the learned potential PET-OMat"}, "values": {"mean_charges_e": {"Ho": 1.91, "Te": -0.81, "S": -1.3}, "charges_of_unlike_sites_e": {"Te1": -1.18, "Te2": -0.63}, "mean_basin_volumes_Å3": {"Ho": 15.8, "Te": 40.6, "S": 27.7}}, "ground_state": {"method": "r²SCAN+rVV10", "program": "our DFT code", "energy_above_hull_meV_per_atom": 0, "magnetic_order_without_4f_moments": "none"}, "run_times": {"this_property": ["Our DFT code, r²SCAN+rVV10 single point with Bader charges (11 atoms, 135 k-points): 7 s on 16 vCPUs (AMD EPYC)."]}}